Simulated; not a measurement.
{"formula": "MnSiS4", "space_group": "C2/m", "property": "magnetocrystalline anisotropy and orbital moments", "method": {"name": "r²SCAN with spin–orbit coupling, in the projected form, by second variation", "program": "dft", "known_error": "On insulators with first-row d³ or high-spin d⁵ ions in our tests, it missed the measured anisotropy by up to 0.35 meV per magnetic atom. On eight of those in the DFT code, second variation missed by up to 0.13 meV, which was half of that crystal's measured value, and gave the wrong sign for one with a tiny anisotropy. r²SCAN has no unique form for spins that can tilt. On 60 random magnets with small cells, in the DFT code but with older PAW data and coarser k-meshes, the spin–orbit part in its multicollinear form, which we trust less, differed from the projected form's by a median of 21%, and had the other sign for 6. In the projected form, second variation came within 10% of self-consistent runs for 56 of the 58 of those that had both."}, "notes": ["These values belong to the calculated collinear order, which may well not be the real one, and another order would have others.", "The anisotropy is for 0 K, and includes the dipolar energy. We haven't tested the orbital moments against measurements.", "An element's sites are numbered as they come in the structure.", "The remaining notes are on the crystal's structure and ground state.", "Without a U, the gap in r²SCAN+rVV10 of a compound with moments on an open d shell can be several times too narrow.", "r²SCAN+rVV10 can choose the wrong magnetic order, or give one to a crystal that really has none."], "caution": "Some of these results are doubtful; see the notes after them.", "values": {"anisotropy_constant_MJ_per_m3": 0.024, "anisotropy_energy_meV_per_magnetic_atom": 0.016, "easy_axis": "b", "hard_axis": "[1 0 −0.72]", "direction_is_clear_of_the_known_error": false, "orbital_moments_μB": {"spins along b": {"Mn": 0.005}, "spins along [0.30 0 1]": {"Mn": 0.004}}}, "structure": {"cell": {"a": 12.881, "b": 3.308, "c": 5.762, "beta": 116.46}, "sites": [["Mn", "2a", 0, 0, 0], ["Si", "2d", 0, 0.5, 0.5], ["S", "4i", 0.1133, 0, 0.4501], ["S", "4i", 0.3867, 0, 0.0608]], "relaxed_in": "r²SCAN+rVV10", "starting_structure": "a calculated one from the Alexandria database"}, "ground_state": {"method": "r²SCAN+rVV10", "program": "dft", "energy_above_hull_meV_per_atom": 40, "magnetic_order": "antiferromagnetic"}, "notes_on_the_results": {"notes": ["In the calculated order, spins are parallel out to 3.31 Å, and opposed in all of the Mn–Mn pairs at 5.76 Å and in none at 6.62 Å. The real crystal's pattern can be another.", "Spin–orbit coupling is added to the collinear state by second variation. In r²SCAN the spin moments within atomic spheres are Mn ±2.94, S1 ±0.04, S2 ±0.06 μB. Without spin–orbit coupling, and on a rough k-mesh, the gap is about 0.8 eV.", "The easiest direction comes out as b. Spins along [0.30 0 1] cost 0.0162 meV per magnetic atom more, and along [1 0 −0.72], the hardest, 0.0700. The barrier between the first two is K = 0.0236 MJ/m³, to within about 0.0005 from the k-points and their smearing. K is less than semilocal functionals usually miss by in an insulator, so which direction is easier isn't settled.", "In meV per magnetic atom, the energy along [0.30 0 1] less that along b is made of −0.040 from spin–orbit coupling in second variation and +0.056 from the dipolar fields between the atoms (without a sample's shape). Half the change in each element's spin–orbit energy is Mn −0.021, Si +0.000, S −0.018. That splits what two elements cause together equally between them, and would add up to the first part if second order were exact.", "Orbital moments are means over a site's atoms, projected on orthogonalised (Löwdin) atomic orbitals, in second variation, and positive where parallel to the atom's spin.", "The dipolar part is summed over the spin density of the run without spin–orbit coupling. It leaves out each atom's field on itself, taking an atom to be all the points that lie nearest to it. With touching spheres as the atoms, it would be +0.055 meV per magnetic atom, in place of +0.056.", "In its projected form, r²SCAN sees the spin density only along the direction that is being tested, so a tilt of the spins away from that direction has no exchange field.", "The finest k-mesh has 800 points, with a smearing of 0.05 eV. The directions are compared by their free energies at that smearing. The PAW data and the cutoff, of 528 eV, are the defaults of the DFT code."]}, "run_times": {"this_property": ["r²SCAN single point (12 atoms, 100 k-points, spin-polarised): 12 s on 4 vCPUs (Intel Xeon).", "NumPy and SciPy, dipolar sum over the spin density: 5 s on 4 vCPUs (Intel Xeon).", "r²SCAN single point with force-theorem magnetic anisotropy, continued from the converged state, 2 runs (12 atoms, 100 k-points, spin-polarised): 32 s and 1.7 min (800-point k-mesh for the non-self-consistent bands) on 4 vCPUs (Intel Xeon).", "Together these used 10 vCPU-minutes."]}}